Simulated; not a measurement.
{"formula": "Sr2CoInO5", "space_group": "Cmc2_1", "property": "relaxed structure and formation energy", "method": {"name": "r²SCAN+U (U = 2.3 eV on Co)", "program": "dft", "known_error": "On oxides and halides with a U in our tests, it missed measured formation enthalpies by 0.03 eV per atom and volumes by 1% on average. Its competing phases and elements may have used any of our builds. Put on one zero, their energies agreed within 0.13 meV per atom in nine of ten, but about one magnetic run in fifty ended in another state."}, "notes": ["A learned potential took the relaxation's first steps, and DFT finished it. No distortion of lower symmetry was looked for, except any that an order of spins or orbitals brings, so the crystal may be unstable against one.", "The hull is built from a list of measured and predicted phases of these elements, in the same method. Most of those were relaxed by a learned potential and then loosely by DFT, which in a few left the potential's cell as it was.", "The energies of the metals with a U, and of O₂, F₂ and Cl₂, each have a shift that is fitted to measured formation enthalpies.", "A label such as Sr1 counts that element's sites, in the structure's order.", "Our list of phases has no other structure of this formula, so none was compared.", "Its gap is called direct or indirect in the zone of the magnetic cell, which is twice as large as the crystal's primitive cell and folds its bands.", "In our tests on oxides, the gap in r²SCAN with a U missed measured ones by 0.5 eV on average, and was about as often too wide as too narrow.", "r²SCAN+U can choose the wrong magnetic order, or give one to a crystal that really has none."], "caution": "Some of these results are doubtful; see the notes after them.", "structure": {"cell": {"a": 3.363, "b": 13.757, "c": 10.562}, "sites": [["Sr", "4a", 0, 0.1057, 0], ["Sr", "4a", 0, 0.1447, 0.3711], ["Co", "4a", 0, 0.4731, 0.2341], ["In", "4a", 0, 0.2089, 0.6618], ["O", "4a", 0, 0.0463, 0.6494], ["O", "4a", 0, 0.2841, 0.0259], ["O", "4a", 0, 0.3237, 0.2928], ["O", "4a", 0, 0.3672, 0.6822], ["O", "4a", 0, 0.492, 0.8958]], "relaxed_in": "r²SCAN+U (U = 2.3 eV on Co)", "before_relaxation": {"source": "a calculated one from the Alexandria database", "space_group": "Cmc2_1", "cell": {"a": 3.415, "b": 13.927, "c": 10.726}, "sites": [["Sr", "4a", 0, 0.1046, 0], ["Sr", "4a", 0, 0.1456, 0.3606], ["Co", "4a", 0, 0.4684, 0.2332], ["In", "4a", 0, 0.2074, 0.6519], ["O", "4a", 0, 0.0456, 0.6461], ["O", "4a", 0, 0.284, 0.0155], ["O", "4a", 0, 0.3242, 0.284], ["O", "4a", 0, 0.3643, 0.6761], ["O", "4a", 0, 0.4927, 0.8905]]}}, "values": {"formation_energy_eV_per_atom": -2.259, "energy_above_hull_meV_per_atom": 63, "band_gap_eV": 2.12, "gap_is_direct": false, "least_direct_gap_eV": 2.17, "density_g_per_cm3": 5.83, "volume_Å3_per_atom": 13.57, "magnetic_order": "antiferromagnetic", "kind_of_order_is_decided_in_this_method": true, "net_moment_μB_per_formula_unit": 0.0, "dimensions_of_bonding": 3, "is_polar": true, "nearest_neighbours_Å": {"Co–O": 1.77, "In–O": 2.19, "Sr–O": 2.47}, "neighbours": {"Sr1": "8 O at 2.47 to 2.93 Å", "Sr2": "8 O (7 at 2.54 to 2.61 and 1 at 3.24 Å), 1 In at 3.19 Å and 2 Co at 3.24 Å [1 more O at 3.52 Å]", "Co": "5 O at 1.77 to 2.26 Å [CoO₅ trigonal bipyramid]", "In": "6 O at 2.19 to 2.24 Å [InO₆ octahedron, angles 80 to 99°]", "O1": "2 Co at 1.92 Å (122° apart), 1 In at 2.24 Å and 2 Sr at 2.62 and 3.24 Å", "O2": "2 In at 2.21 Å (99° apart) and 3 Sr (1 at 2.47 and 2 at 2.54 Å)", "O3": "1 Co at 2.15 Å, 2 In at 2.22 Å and 3 Sr (1 at 2.60 and 2 at 2.93 Å)", "O4": "1 In at 2.19 Å, 1 Co at 2.26 Å (In–O–Co 172°) and 4 Sr (2 at 2.58 and 2 at 2.61 Å)", "O5": "1 Co at 1.77 Å and 4 Sr (2 at 2.54 and 2 at 2.55 Å)"}, "shortest_distances_of_other_pairs_Å": {"Co–In": 3.11, "Sr–Sr": 3.36, "Co–Co": 3.36, "In–In": 3.36}, "lowest_mixture_of_other_formulas": [{"formula": "Sr3CoInO6", "space_group": "R-3c", "share_of_atoms": 0.611, "formation_energy_eV_per_atom": -2.476, "structure_is_by_analogy": true}, {"formula": "SrCo2O4", "space_group": "Pmmn", "share_of_atoms": 0.194, "formation_energy_eV_per_atom": -1.83, "structure_is_by_analogy": true}, {"formula": "SrIn2O4", "space_group": "Pnma", "share_of_atoms": 0.194, "formation_energy_eV_per_atom": -2.327, "structure_is_from": "the Materials Project"}], "energy_above_that_mixture_meV_per_atom": 63}, "notes_on_the_results": {"notes": ["Through its 8 O, Sr1 shares faces with 3 Sr, edges with 3 Sr, 4 Co and 3 In, and corners with 4 Sr and 3 In. Through its 8 O, Sr2 shares faces with 3 Sr and 1 In, edges with 3 Sr, 2 Co and 2 In, and corners with 4 Sr, 3 Co and 2 In. Through its 5 O, Co shares edges with 6 Sr and 2 In, and corners with 3 Sr, 2 Co (Co–O–Co 122°) and 1 In. Through its 6 O, In shares a face with 1 Sr, edges with 5 Sr, 2 Co and 2 In, and corners with 5 Sr and 1 Co.", "The formation energy is relative to fcc Sr (ferromagnetic in r²SCAN, unlike the real metal; the moments lower that metal by about 8 meV per Sr atom), Co's fitted energy, tetragonal In and O₂'s fitted energy.", "Occupations of the d shells' natural orbitals, out of 1 for each spin, with U = 2.3 eV on Co: Co, majority 1.00 × 2, 0.99 × 3 and minority 1.00, 0.39, 0.29, 0.20, 0.15.", "The electrons with a U may settle in several states, and this is the lowest that a search found in this cell."]}, "run_times": {"relaxation_and_ground_state": ["The learned potential PET-OMat, first guess at the structure, which DFT may not use (18 atoms): 9 s on 4 vCPUs (AMD EPYC).", "r²SCAN+U single point, 9 runs: from 20 s (18 atoms, 81 k-points, light settings) to 45 s (18 atoms, 81 k-points, spin-polarised) on 4 vCPUs (AMD EPYC), summing to 5.5 min.", "r²SCAN+U single point, 13 runs (spin-polarised): from 13 s (18 atoms, 81 k-points, light settings) to 67 s (72 atoms, 36 k-points, light settings) on 16 vCPUs (AMD EPYC), summing to 6.6 min.", "r²SCAN+U search for the lowest filling of the orbitals, 2 runs (spin-polarised, light settings): 51 s (36 atoms, 6 k-points) and 77 s (18 atoms, 12 k-points) on 4 vCPUs (AMD EPYC).", "r²SCAN+U relaxation, 2 runs (spin-polarised): 32 s (18 atoms, 81 k-points, 7 steps) and 38 s (36 atoms, 24 k-points, 6 steps) on 16 vCPUs (AMD EPYC).", "r²SCAN+U single point with band energies, 2 runs (36 atoms, 90 k-points, spin-polarised): 90 s (bands at 26 k-points) and 2.2 min (bands at 65 k-points) on 16 vCPUs (AMD EPYC).", "Together these used 3.6 vCPU-hours."]}}